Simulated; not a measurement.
{"formula": "NbVFe2Sb2", "space_group": "Pm", "property": "plasma frequency and Fermi velocity", "method": {"name": "r²SCAN", "program": "The DFT code and BoltzTraP2 26.3.1", "known_error": "In our tests on 28 metals, its plasma frequencies missed the measured ones by 13% in the median and were mostly too high, most of all in the magnets Fe and FeSn, at 1.7 and 2.6 times the measured."}, "notes": ["These are the figures of the magnetic order that is given, and can change much with that order.", "The remaining notes are on the crystal's structure and ground state.", "r²SCAN puts the magnetic metals Cr, Fe and Co too low in energy beside many of their compounds, so one that has been made can seem unstable, most of all where that element is among its competing phases.", "r²SCAN can give a metal moments that are too large, or that the real one lacks, and can choose the wrong order."], "caution": "Some of these results are doubtful; see the notes after them.", "structure": {"cell": {"a": 8.298, "b": 4.152, "c": 12.445, "beta": 109.44}, "sites": [["Nb", "1a", 0, 0, 0], ["Nb", "1a", 0.2499, 0, 0.4994], ["Nb", "1a", 0.5014, 0, 0.0008], ["Nb", "1b", 0.1251, 0.5, 0.749], ["V", "1a", 0.7513, 0, 0.501], ["V", "1b", 0.3755, 0.5, 0.2513], ["V", "1b", 0.6275, 0.5, 0.7514], ["V", "1b", 0.8759, 0.5, 0.2503], ["Fe", "1a", 0.0593, 0, 0.6229], ["Fe", "1a", 0.3148, 0, 0.1278], ["Fe", "1a", 0.5667, 0, 0.6257], ["Fe", "1a", 0.8141, 0, 0.1284], ["Fe", "1b", 0.1878, 0.5, 0.3728], ["Fe", "1b", 0.4409, 0.5, 0.874], ["Fe", "1b", 0.687, 0.5, 0.3753], ["Fe", "1b", 0.9341, 0.5, 0.8739], ["Sb", "1a", 0.1257, 0, 0.2501], ["Sb", "1a", 0.3794, 0, 0.7493], ["Sb", "1a", 0.6263, 0, 0.2529], ["Sb", "1a", 0.8719, 0, 0.7485], ["Sb", "1b", 0.2517, 0.5, 0.0021], ["Sb", "1b", 0.5039, 0.5, 0.5009], ["Sb", "1b", 0.7511, 0.5, 0.0017], ["Sb", "1b", 0.9958, 0.5, 0.4972]], "relaxed_in": "r²SCAN", "starting_structure": "a calculated one from the Open Quantum Materials Database"}, "values": {"plasma_frequency_eV": null, "rms_fermi_velocity_1e5_m_per_s": null, "resistivity_times_mean_free_path_1e-16_ohm_m2": null, "spin_polarisation_of_current_percent": null}, "ground_state": {"method": "r²SCAN", "program": "dft", "energy_above_hull_meV_per_atom": 53, "magnetic_order": "ferrimagnetic", "kind_of_order_is_decided_in_this_method": false}, "notes_on_the_results": {"notes": ["BoltzTraP2 interpolated the bands from 383 irreducible k-points. The sums over the Fermi surface are at 300 K, without spin–orbit coupling. The plasma frequency is Drude's, unscreened. All electrons are taken to have one mean free path λ, which isn't calculated. Correlations that make electrons heavier are left out. The figures below failed a check, so they are only a guide, and aren't given as values.", "The plasma frequency is 0.15 eV at 5° from the normal to the ab plane and 0.16 across that direction, with a root mean square of 0.16. The root-mean-square velocity is 1.59 × 10⁵ m/s.", "The resistivity times λ is 3200 × 10⁻¹⁶ Ω m² at 5° from a, 3400 along b and 3900 at 5° from the normal to the ab plane, with a harmonic mean of 3500. A product of over 999 isn't given as a value, since it is only rough, and the k-mesh's noise can make it far too low.", "The mean plasma frequency is 0.16 eV for the spin of the positive moments and 0.00 eV for the spin of the negative moments, which add in squares. In these sums the two spins have 0.01 and 0.00 states per eV and atom. With one relaxation time, the current's spin polarisation is 100%, in favour of the spin of the positive moments.", "With under 0.02 states per eV and atom at the Fermi level the sums are unsure, since the k-meshes may miss or misjudge such small pockets of carriers. The valence and conduction bands overlap by next to nothing, if at all, so the number of carriers depends strongly on the temperature.", "A plasma frequency under 0.2 eV may be mostly the k-mesh's noise.", "The remaining notes are on the crystal's structure and ground state.", "The ground state's bands, in r²SCAN, touch or overlap only slightly, and that functional can close a real gap."]}, "run_times": {"this_property": ["r²SCAN single point with band energies, 6 runs (24 atoms, 240 k-points, spin-polarised): from 3.2 min (bands at 59 k-points) to 7.6 min (bands at 320 k-points) on 16 vCPUs (AMD EPYC), summing to 32 min.", "BoltzTraP2, band interpolation and Boltzmann transport, 3 runs (24 atoms, 11 bands): from 3 s (59 irreducible k-points) to 4 s (383 irreducible k-points) on 4 vCPUs (AMD EPYC), summing to 11 s.", "Together these used 8.6 vCPU-hours."]}}